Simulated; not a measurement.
{"formula": "LaNiO2", "space_group": "P4/mmm", "property": "relaxed structure and ground state", "method": {"name": "BEEF-vdW", "program": "VASP 6.6.1", "in_general": "The crystal is relaxed with density functional theory in VASP, a plane-wave PAW code, using BEEF-vdW, a nonlocal van der Waals functional that was trained on molecules, solids and surfaces, with spin. DFT starts from a learned potential's guess (PET-MAD or PET-OMat) where that lies near the starting structure, and from the starting structure too where the guess goes far. A few collinear magnetic orders are tried wherever a moment survives, and the relaxation keeps the starting symmetry unless such an order lowers it. All this is at 0 K, for perfectly ordered crystals, without zero-point energy, spin–orbit coupling or a Hubbard U. VASP gives the energies, forces and stresses, and our own optimiser moves the atoms and the cell, with the stress corrected for the finite cutoff.", "caveats": ["The ground state's runs didn't search the filling of the open d or f shell, so a state of lower energy, perhaps with a gap, may have been missed."]}, "structure": {"cell": {"a": 4.003, "c": 3.385}, "sites": [["La", "1a", 0, 0, 0], ["Ni", "1d", 0.5, 0.5, 0.5], ["O", "2e", 0, 0.5, 0.5]], "relaxed_in": "BEEF-vdW", "starting_structure": "a calculated one from the Materials Project", "before_relaxation": {"space_group": "P4/mmm", "cell": {"a": 4.002, "c": 3.339}, "sites": [["La", "1a", 0, 0, 0], ["Ni", "1d", 0.5, 0.5, 0.5], ["O", "2e", 0, 0.5, 0.5]]}}, "values": {"volume_Å3_per_atom": 13.56, "density_g_per_cm3": 7.03, "formation_energy_eV_per_atom": -2.198, "band_gap_eV": 0.0, "magnetic_order": "antiferromagnetic", "net_spin_moment_μB_per_formula_unit": 0.0, "largest_atomic_spin_moment_μB": 0.76}, "notes_on_the_results": {"notes": ["Relaxed LaNiO₂: space group P4/mmm, 4 atoms in the primitive cell, 13.56 Å³ per atom, 7.03 g/cm³", "Neighbours: La has 8 O at 2.62 Å and 8 Ni at 3.30 Å [LaO₈ cube]. Ni has 4 O at 2.00 Å and 8 La at 3.30 Å. O has 2 Ni at 2.00 Å (180° apart) and 4 La at 2.62 Å. The shortest La–La distance is 3.38 Å and Ni–Ni 3.38 Å.", "Formation energy: −2.198 eV per atom, from double hcp La (space group P6_3/mmc), ferromagnetic fcc Ni (space group Fm-3m) and O₂ molecules.", "Magnetism: antiferromagnetic, with no net moment. Spins are opposed in all of the Ni–Ni pairs at 3.38 Å and in all at 4.00 Å. The spins form alternating (111) layers, 2.2 Å apart. The pairs that O bridges at over 140° are Ni–O–Ni at 4.00 Å (180°), all opposed. The moments within atomic spheres, whose radii are about 0.4 of each atom's shortest bond and so grow with it, are Ni ±0.76 μB.", "This is the lowest state found from eight collinear starts. On the structure relaxed from parallel spins, rougher runs with fewer k-points give the states these energies in meV per Ni, by the share of Ni–Ni pairs that are opposed: this order (all at 3.41 Å and all at 3.98 Å), −112; half at 3.41 Å and all at 3.98 Å, −111; none at 3.41 Å and all at 3.98 Å, −109; all at 3.41 Å and half at 3.98 Å, −53; no moments, 0. With each relaxed and with the full k-points, this state lies 93 meV per Ni below parallel spins. The list leaves out further states, from −51 up.", "Band gap (BEEF-vdW): none, as the valence and conduction bands overlap, by at least 0.23 eV. The density of states at the Fermi level, averaged over about 0.1 eV, is 0.10 per eV per atom."]}, "run_times": {"this_calculation": ["VASP, BEEF-vdW single point, 10 runs: from 19 s (4 atoms, 256 k-points, light settings) to 5.3 min (8 atoms, 432 k-points, spin-polarised) on 16 vCPUs, summing to 17 min.", "VASP, BEEF-vdW single point (16 atoms, 64 k-points, spin-polarised, light settings): 8.9 min on 32 vCPUs (AMD EPYC).", "The learned potential PET-OMat, finite-difference Hessian to precondition DFT's relaxation, 5 runs: from 7 s to 12 s (both of those: 4 atoms) on 4 vCPUs (Intel Xeon), summing to 41 s.", "VASP, BEEF-vdW relaxation, 5 runs: from 4.7 min (4 atoms, 360 k-points, spin-polarised, 5 steps) to 29 min (4 atoms, 1,960 k-points, spin-polarised, 5 steps) on 16 vCPUs (AMD EPYC), summing to 54 min.", "VASP, BEEF-vdW single point with band energies (8 atoms, 432 k-points, bands at 462 k-points, spin-polarised): 23 min on 16 vCPUs (AMD EPYC).", "Together these used 30 vCPU-hours."]}}